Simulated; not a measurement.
{"formula": "PtGeS4", "space_group": "P2/m", "property": "band gap under pressure", "method": {"name": "r²SCAN+rVV10, from cells of slightly less and more volume with the shape and atoms relaxed, at 0 K", "program": "dft", "known_error": "In our tests of r²SCAN on nine mostly stiff crystals without moments, the gap's dE/d ln V was on average 1.0 eV from the measured one and its dE/dP 7 meV per GPa, though a soft crystal's error per GPa can be many times that."}, "notes": ["Its molecules, chains or layers are only weakly bound to one another, so the modulus, and any slope per GPa, is rough.", "The slopes leave out spin–orbit coupling, which can change them.", "The remaining notes are on the crystal's structure and ground state.", "The gap in r²SCAN+rVV10 is typically 20 to 30% too narrow, by our tests."], "caution": "The crystal's structure or ground state is in some doubt; see the notes after the results.", "structure": {"cell": {"a": 5.992, "b": 3.482, "c": 5.601, "beta": 91.1}, "sites": [["Pt", "1a", 0, 0, 0], ["Ge", "1e", 0.5, 0.5, 0], ["S", "2m", 0.3325, 0, 0.2396], ["S", "2n", 0.1613, 0.5, 0.7718]], "relaxed_in": "r²SCAN+rVV10", "starting_structure": "a calculated one from the Open Quantum Materials Database"}, "values": {"gap_slope_with_pressure_meV_per_GPa": -178, "gap_slope_with_log_volume_eV": 4.93, "least_direct_gap_slope_with_log_volume_eV": 2.91, "hydrostatic_bulk_modulus_GPa": 27.7}, "ground_state": {"method": "r²SCAN+rVV10", "program": "dft", "energy_above_hull_meV_per_atom": 13, "band_gap_eV": 1.24, "band_gap_with_spin_orbit_eV": 1.27, "magnetic_order": "none"}, "notes_on_the_results": {"notes": ["With 2% less and more volume (steps of 0.02 in ln V), and the shape and atoms relaxed, the pressure changes by +0.61 and −0.50 GPa, which is a bulk modulus of 27.7 GPa. Each 1% of volume changes a by 0.05%, b by 0.05% and c by 0.90%, and the angles too.", "The r²SCAN+rVV10 gap changes by −102 meV when squeezed and by +95 meV when stretched, so dE/d ln V is 4.93 eV and dE/dP is −178.1 meV per GPa.", "The least direct gap changes by −65 meV when squeezed and by +52 meV when stretched, so its dE/d ln V is 2.91 eV and its dE/dP is −105.2 meV per GPa.", "The remaining notes are on the crystal's structure and ground state.", "The crystal's relaxation moved far from the starting structure."]}, "run_times": {"this_property": ["r²SCAN+rVV10 relaxation in a fixed cell, 9 runs (6 atoms, 320 k-points): from 6 s (1 step) to 10 s (4 steps) on 16 vCPUs (AMD EPYC), summing to 74 s.", "r²SCAN+rVV10 single point with band energies, 3 runs (6 atoms): from 7 s (80 k-points, bands at 87 k-points) to 8 s (72 k-points, bands at 93 k-points) on 4 vCPUs (AMD EPYC), summing to 22 s.", "Together these used 21 vCPU-minutes."]}}